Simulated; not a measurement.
{"formula": "LuCo3", "space_group": "R-3m", "property": "Bader charges", "method": {"name": "r²SCAN, with Bader's analysis of the density", "program": "our DFT code", "known_error": "In our tests on over 100 crystals, our DFT code's and VASP's mean charges of an element differed by 0.01 e in the median, and by about 0.3 e at most, in perchlorates, where our DFT code's match a calculation with all the electrons."}, "notes": ["Sites are numbered by element in the order of the structure's list, and are given only where an element's atoms differ by 0.05 e or more.", "A Bader charge is not an oxidation state: in a salt it's usually smaller, and in an alloy it also counts how the atoms share the space.", "Our own script averages the atoms' charges, and gives any maximum of the density on a bond between two like atoms of a non-metal or metalloid to those atoms.", "Electrons between the atoms, as in an electride, count as an atom's unless the density has a maximum there.", "The remaining notes are on the crystal's structure and ground state.", "r²SCAN puts the magnetic metals Cr, Fe and Co too low in energy beside many of their compounds, so one that has been made can seem unstable, most of all where that element is among its competing phases.", "r²SCAN can give a metal moments that are too large, or that the real one lacks, and can choose the wrong order."], "values": {"mean_charges_e": {"Lu": 1.49, "Co": -0.5}, "charges_of_unlike_sites_e": {"Lu1": 1.61, "Lu2": 1.43, "Co1": -0.65, "Co2": -0.33, "Co3": -0.53}, "mean_basin_volumes_Å3": {"Lu": 13.9, "Co": 14.0}}, "structure": {"cell": {"a": 4.969, "c": 23.593}, "sites": [["Lu", "3a", 0, 0, 0], ["Lu", "6c", 0, 0, 0.1416], ["Co", "3b", 0, 0, 0.5], ["Co", "6c", 0, 0, 0.3307], ["Co", "18h", 0.1678, 0.8322, 0.251]], "relaxed_in": "r²SCAN", "starting_structure": "a calculated one from the Materials Project"}, "ground_state": {"method": "r²SCAN", "program": "our DFT code", "energy_above_hull_meV_per_atom": 12, "magnetic_order": "ferromagnetic"}, "run_times": {"this_property": ["Our DFT code, r²SCAN single point with Bader charges (12 atoms, 500 k-points, spin-polarised): 50 s on 16 vCPUs (AMD EPYC)."]}}